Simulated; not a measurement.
{"formula": "EuGaSn", "space_group": "P6_3/mmc", "property": "a calculation that gave no result", "of": {"calculation": "the vibrations' shifts with pressure"}, "method": {"name": "the vibrations' shifts with pressure, for the crystal as relaxed in r²SCAN", "program": "dft"}, "notes": ["The remaining notes are on the crystal's structure and ground state.", "r²SCAN puts Eu's filled 4f levels too high, which narrows the gap of a compound of divalent Eu or closes it, and its volume can be 5% too small.", "A non-collinear magnetic order, of which none was calculated, may be lower.", "r²SCAN can choose the wrong magnetic order in a metal."], "caution": "The crystal's structure or ground state is in some doubt; see the notes after the results.", "structure": {"cell": {"a": 4.517, "c": 18.171}, "sites": [["Eu", "2a", 0, 0, 0], ["Eu", "2b", 0, 0, 0.25], ["Ga", "4f", "1/3", "2/3", 0.1624], ["Sn", "4f", "1/3", "2/3", 0.6155]], "relaxed_in": "r²SCAN", "starting_structure": "a measured one from the Crystallography Open Database"}, "ground_state": {"method": "r²SCAN", "program": "dft", "energy_above_hull_meV_per_atom": 0, "magnetic_order": "antiferromagnetic", "kind_of_order_is_decided_in_this_method": false}, "notes_on_the_results": {"notes": ["It was stopped before it finished.", "The remaining notes are on the crystal's structure and ground state.", "The magnetic order is undecided, since the lowest states are too close to rank with confidence.", "Spin–orbit coupling takes the ground state's density of states at the Fermi level from 0.22 to 0.34 per eV per atom."]}, "run_times": {"this_calculation": ["r²SCAN relaxation in a fixed cell, 6 runs (24 atoms, 140 k-points, spin-polarised): from 2.5 min (1 step) to 5.2 min (3 steps) on 16 vCPUs (AMD EPYC), summing to 22 min.", "r²SCAN finite-difference Γ-point phonons with their ground state, 2 runs (24 atoms, 140 k-points, spin-polarised): 4.6 to 5.0 h each on 16 vCPUs (Intel Xeon).", "r²SCAN finite-difference Γ-point phonons with their ground state, unfinished (24 atoms, 140 k-points, spin-polarised): 5.3 h on 16 vCPUs (Intel Xeon).", "Together these used 244 vCPU-hours."]}}